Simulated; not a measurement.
{"formula": "K2Ag2NiCl6", "space_group": "C2/m", "property": "magnetic ground state among collinear orders", "method": {"name": "r²SCAN+U+rVV10 (U = 2.4 eV on Ni)", "program": "dft", "known_error": "On oxides and halides with a U in our tests, it told rightly whether a magnet has a net moment or is an antiferromagnet in 158 of 184, missed measured ordered moments by 0.3 μB on average, and gave an order to 10 of 11 that really have none. Its competing phases and elements may have used any of our builds. Put on one zero, their energies agreed within 0.13 meV per atom in nine of ten, but about one magnetic run in fifty ended in another state."}, "notes": ["The moments are spins alone, and a site's is that within a sphere whose radius is about 0.4 of its atom's shortest bond.", "A label such as Cl1 counts that element's sites, in the structure's order.", "In our tests on five chlorides and bromides, the gap in r²SCAN with a U was up to 1.5 eV too narrow."], "caution": "Some of these results are doubtful; see the notes after them.", "structure": {"cell": {"a": 7.448, "b": 12.658, "c": 6.652, "beta": 101.41}, "sites": [["K", "4g", 0, 0.3347, 0], ["Ag", "4h", 0, 0.1224, 0.5], ["Ni", "2a", 0, 0, 0], ["Cl", "4i", 0.229, 0, 0.7915], ["Cl", "8j", 0.1737, 0.1378, 0.2221]], "relaxed_in": "r²SCAN+U+rVV10 (U = 2.4 eV on Ni)", "starting_structure": "a calculated one from the Alexandria database"}, "values": {"magnetic_order": "ferromagnetic", "kind_of_order_is_decided_in_this_method": false, "net_moment_μB_per_formula_unit": 2.0, "magnetisation_T": 0.076, "site_moments_μB": {"Ni": 1.7, "Cl1": 0.04, "Cl2": 0.04}, "list_of_orders": [{"order": "spins opposed in all of the Ni–Ni pairs at 6.65 Å and none at 7.34 Å", "energy_meV_per_magnetic_atom": -0.1}, {"order": "spins opposed in none of the Ni–Ni pairs at 6.65 Å and all at 7.34 Å", "energy_meV_per_magnetic_atom": -0.1}, {"order": "spins opposed in none of the Ni–Ni pairs at 6.65 Å and half at 7.34 Å", "energy_meV_per_magnetic_atom": 0.0}, {"order": "parallel spins", "energy_meV_per_magnetic_atom": 0}]}, "ground_state": {"method": "r²SCAN+U+rVV10", "program": "dft", "energy_above_hull_meV_per_atom": 76}, "notes_on_the_results": {"notes": ["By their coarse meshes of k-points, the list's energies can be several meV off.", "The lowest orders that were compared lie within 1 meV per magnetic atom of each other, so in this method the crystal would order only below about 10 K, if at all, unless other pairs of spins couple more strongly.", "The magnetic order is undecided, since the lowest states are too close to rank with confidence. One of them has opposed spins and no net moment, and the values are for another.", "No state is clearly lower than this one, of those found from seven collinear starts. The list's distances and energies, per Ni, are from rougher runs with fewer k-points, on the structure relaxed from parallel spins. With the full k-points, and relaxed only where that promised a gain, the best other state lies 0.1 meV per Ni lower. That is so slight that parallel spins are shown by convention. The gap depends on the order: in r²SCAN+U+rVV10 and on the same k-points, another state, with opposed spins and no net moment, has a gap that is 0.06 eV wider. The list leaves out further states, from 0.0 up."]}}